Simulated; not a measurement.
{"formula": "Li2C2O2N8·4H2O", "space_group": "P-1", "property": "lattice thermal conductivity", "of": {"temperature_K": 600}, "method": {"name": "the phonons' Boltzmann equation with three-phonon, four-phonon and isotope scattering, and wave-like tunnelling between branches, on forces from r²SCAN+rVV10", "program": "The DFT code, phono3py 4.13 and FourPhonon 1.3, with our own scripts for the force constants", "known_error": "In our tests near 300 K, some in PBEsol, crystals that were too anharmonic for this method or had imaginary modes came out at 0.3 to 4 times the measured value."}, "notes": ["The crystal is taken as perfectly ordered, and any mixing of its elements on one kind of site, as in a solid solution, would usually lower the conductivity, and greatly if their masses differ widely.", "An element's sites are numbered in the order in which the structure lists them.", "Wavevectors q are in the reciprocal axes of the conventional cell.", "The remaining notes are on the crystal's structure and ground state.", "The gap in r²SCAN+rVV10 is typically 20 to 30% too narrow, by our tests."], "caution": "Some of these results are doubtful; see the notes after them.", "structure": {"cell": {"a": 5.161, "b": 6.332, "c": 8.255, "alpha": 106.91, "beta": 99.26, "gamma": 112.18}, "sites": [["Li", "2i", 0.1594, 0.3595, 0.4065], ["C", "2i", 0.0713, 0.924, 0.0037], ["O", "2i", 0.1892, 0.7273, 0.4972], ["O", "2i", 0.2227, 0.0335, 0.3181], ["O", "2i", 0.4361, 0.4491, 0.6596], ["N", "2i", 0.1057, 0.7719, 0.8684], ["N", "2i", 0.2036, 0.9164, 0.1554], ["N", "2i", 0.261, 0.6769, 0.9403], ["N", "2i", 0.3237, 0.762, 0.1136], ["H", "2i", 0.1728, 0.8263, 0.4278], ["H", "2i", 0.377, 0.527, 0.7583], ["H", "2i", 0.3956, 0.8159, 0.571], ["H", "2i", 0.4996, 0.6557, 0.297]], "relaxed_in": "r²SCAN+rVV10", "starting_structure": "a calculated one from the Materials Cloud three-dimensional crystals database, as copied in the data set Massive Atomic Diversity"}, "values": {"conductivity_W_per_m_K": null}, "ground_state": {"method": "r²SCAN+rVV10", "program": "dft", "energy_above_hull_meV_per_atom": 313, "magnetic_order": "none"}, "notes_on_the_results": {"notes": ["The conductivity isn't settled, since at 600 K the calculated widths of its phonons are on average 35.6% of their frequencies, counting none as over 100%, and we trust this perturbation theory only up to 8%. Without four-phonon scattering, whose calculated rates are unsure once they are so high, the mean width would be 8.7%. The fitted force constants give no imaginary phonon.", "Much of the heat would pass by tunnelling between modes, which this method overestimates in a crystal of weakly bound layers, chains or molecules. The solution itself came to 2.11 W/(m K), as a mean over directions. That and the figures below may be far off, and count as no values. In our tests, crystals that were too anharmonic mostly came out at 0.4 to 0.9 times their measured conductivities, but CuI at 4 times. The force constants were fitted to the forces in 142 randomly displaced supercells, with Born charges found by perturbation theory with r²SCAN.", "By direction, the solution came to 2.06 W/(m K) along a, 2.21 along b and 2.44 along c, and its principal values are 1.16, 2.57 and 2.59. The lowest lies 33° from the normal to b and c. The lowest isn't settled, since much of it is tunnelling between modes, which this method overestimates across weakly bound layers or chains.", "The heat capacity is 3.35 MJ/(m³ K). In displacements as large as classical thermal motion's, the cubic forces are 18% of the harmonic ones. The strongest bonds set that figure, which says little of a loosely held atom. Over all the modes, most of which carry little heat, the phonons' widths are on average 35.6% of their frequencies, and would be 8.7% without four-phonon scattering. Four-phonon collisions make 41% of the scattering of those that carry the heat.", "Half of the heat is carried by phonons below 49 cm⁻¹, and nine tenths below 130, in a spectrum that reaches 3642 and whose widest gap runs from 1718 to 3402. Half is carried by free paths of over 3.9 nm, in modes that hold 0.43% of the heat capacity. Half is carried by phonons that are faster than 2.9 km/s, and half by those that live longer than 1.1 ps. These medians follow whichever modes still carry the heat, so more scattering can raise them.", "By frequency, in steps of 25 cm⁻¹ from zero, the shares of the heat are 12, 39, 28, 8, 3, 2, 2, 2 and 1%, with 4% above 225. By branch, counted from the lowest at each wavevector, the first 6 carry 28, 30, 26, 3, 2 and 2%, and the other 72 together 10%.", "These are the 8 modes with the largest shares of the heat on this mesh of 245 wavevectors, each with its number of equivalent wavevectors, its frequency, speed and lifetime, and their joint share: branch 3 at q = (0, 1/7, 2/35), ×2, 49 cm⁻¹, 6.1 km/s, 2.0 ps, 5.1%; branch 1 at q = (0, 1/7, −1/7), ×2, 17 cm⁻¹, 2.9 km/s, 8.1 ps, 4.5%; branch 3 at q = (1/7, 0, −1/7), ×2, 48 cm⁻¹, 5.5 km/s, 1.7 ps, 4.0%; branch 3 at q = (0, 1/7, −1/7), ×2, 48 cm⁻¹, 5.5 km/s, 1.6 ps, 3.2%; branch 3 at q = (0, 0, 1/5), ×2, 55 cm⁻¹, 5.9 km/s, 1.1 ps, 2.8%; branch 3 at q = (1/7, −1/7, 0), ×2, 53 cm⁻¹, 4.8 km/s, 1.5 ps, 2.7%; branch 2 at q = (0, 0, 1/5), ×2, 34 cm⁻¹, 4.1 km/s, 2.2 ps, 2.6%; branch 2 at q = (0, 1/7, 2/35), ×2, 29 cm⁻¹, 3.5 km/s, 3.1 ps, 2.6%. The modes nearest Γ also stand for the longer waves that the mesh misses, so their shares, and those of the lowest frequencies, depend on the mesh. The four-phonon rates are sampled at random, so the lifetime and share of a mode that is scattered mostly that way can be far off.", "It would be 16% higher without four-phonon scattering, the same with one isotope of each element, and the same by relaxation times. Tunnelling between modes gives 83% of it, or 1.7 W/(m K), which is left out of the shares of the heat above. Our own correction for the longest sound waves, which phono3py's mesh samples poorly, gives 4% of the conductivity. In grains of 100 nm, whose walls scatter every phonon, it is 2.08 W/(m K), or 99% as much. That includes 1.7 W/(m K) of tunnelling, which was calculated again with the walls' scattering added to the modes' widths. Of the heat in those grains, tunnelling aside, half is carried below 51 cm⁻¹ and nine tenths below 136, and the lowest three branches carry 83%. Tunnelling isn't calculated again for the mean values without four-phonon scattering and with one isotope of each element, but is held at 1.7 W/(m K).", "By the fitted force constants, the lowest optical mode at Γ is 82 cm⁻¹, with 59% of its kinetic energy on N (20% on N4 and 19% on N3) and 36% on O (25% on O2); and the lowest mode of the waves that double the cell, at q = (0, 0, 1/2), is 26 cm⁻¹, with 68% of its kinetic energy on O (25% on O2 and 25% on O1), 16% on N and 11% on Li. Under 40 cm⁻¹ the fit can be off by tens of cm⁻¹, and can hide a weak instability. A mode can be low because its atoms are heavy, so these shares needn't show which atom is held most loosely.", "At 600 K its phonons are strongly damped. Heat then also shifts their frequencies, which is left out, and can change the value by a third or more. The widths and the four-phonon share may be too high, and the conductivity too low, since the crystal has stiff bonds, with phonons up to 3642 cm⁻¹, and where such bonds swing, as in a molecular ion, this method can overstate four-phonon scattering. Hydrogen's zero-point motion is large, and its effect on the force constants is left out. In our test, r²SCAN gave LiH 1.5 times its measured conductivity, and NaH 3 times a pressed pellet's.", "In its harmonic spectrum, by frozen waves, a mode at Γ or on the zone's boundary is too soft, beside the calculation's noise, to be sure of its frequency or that it's real."]}, "run_times": {"this_property": ["Drawing of randomly displaced supercells: 6 s on 4 vCPUs (AMD EPYC).", "r²SCAN+rVV10 single point, 146 runs: from 4 s (104 atoms, 4 k-points) to 24 s (130 atoms, 4 k-points) on 16 vCPUs, summing to 25 min.", "r²SCAN DFPT permittivity and Born charges with their ground state (26 atoms, 60 k-points, further k-points of its own for the field's response): 21 s on 16 vCPUs (Intel Xeon).", "phono3py and FourPhonon, phonon Boltzmann transport with three-phonon scattering and randomly sampled four-phonon processes, after a fit of force constants to given forces (26 atoms, 245 three-phonon q-points): 20 min on 16 vCPUs (AMD EPYC).", "Together these used 12 vCPU-hours."]}}